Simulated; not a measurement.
{"formula": "Na3AmCl6", "space_group": "R3", "property": "band gap", "method": {"name": "HSE06, without phonons or spin–orbit coupling", "program": "our DFT code", "known_error": "We have no test on such magnets, and in our tests on four magnetic dioxides of actinides HSE06 missed the measured gap by 0.3 eV on average."}, "notes": ["The least direct gap is taken within one spin.", "With americium this gap may depend on the code: in our one test, of its diiodide, VASP's was 0.4 eV narrower than our DFT code's.", "HSE06 with spin–orbit coupling isn't set up here for magnets.", "Spin–orbit coupling, which is left out, splits a partly filled f shell, and may change this gap markedly.", "Coordinates of k are in the reciprocal axes of the conventional cell.", "The remaining notes are on the crystal's structure and ground state.", "Nearly all the compounds of Am from which the hull is built are copies of like elements' compounds, so a missing competing phase is likelier than usual.", "A partly filled 5f shell has several states in r²SCAN, and a calculation can end in one that is up to 0.1 eV per atom above the lowest, with another gap and another ranking of the magnetic orders. In our tests against measurement, r²SCAN bound trivalent americium too weakly, by about 0.8 eV for each Am atom, and tetravalent by 0.4. So it can make americium divalent where it really isn't.", "The ground state's moments on americium are the spins alone, without the orbital moments that spin–orbit coupling brings. In trivalent americium, the usual kind, the orbital moment cancels the spin, so americium may really have no moment.", "r²SCAN puts the filled 5f levels of americium too high and the empty ones too low, so the real gap may be much wider than r²SCAN's, as it was by 1.5 to 2 eV in our tests of three dioxides.", "The ground state's two gaps alone don't show whether spin–orbit coupling has inverted the bands.", "r²SCAN+rVV10 can choose the wrong magnetic order, or give one to a crystal that really has none."], "caution": "The crystal's structure or ground state is in some doubt; see the notes after the results.", "structure": {"cell": {"a": 6.931, "c": 18.804}, "sites": [["Na", "3a", 0, 0, 0], ["Na", "3a", 0, 0, 0.1984], ["Na", "3a", 0, 0, 0.4951], ["Am", "3a", 0, 0, 0.6925], ["Cl", "9b", 0.0306, 0.3507, 0.7655], ["Cl", "9b", 0.0305, 0.6651, 0.2658]], "relaxed_in": "r²SCAN+rVV10", "starting_structure": "a guess, made by putting other elements into another crystal's structure, with its cell estimated from like compounds, by learned potentials and a fit to DFT's volumes"}, "values": {"band_gap_eV": 3.09, "gap_type": "indirect", "valence_top_at": "Γ", "conduction_bottom_at": "zone-boundary point k = (0.5, 0, 0.5)", "least_direct_gap_eV": 3.12, "least_direct_gap_at": "Γ", "band_gap_with_spin_orbit_eV": null}, "ground_state": {"method": "r²SCAN+rVV10", "program": "our DFT code", "energy_above_hull_meV_per_atom": 31, "band_gap_eV": 0.71, "band_gap_with_spin_orbit_eV": 0.43, "magnetic_order": "ferromagnetic", "kind_of_order_is_decided_in_this_method": false}, "notes_on_the_results": {"notes": ["Both edges belong to the majority spin.", "The remaining notes are on the crystal's structure and ground state.", "The magnetic order is undecided, since the lowest states are too close to rank with confidence.", "A distortion to a lower symmetry strains the crystal by up to 1.3% and shifts atoms by up to 0.04 Å, which is averaged out in the structure that is given."]}, "run_times": {"this_property": ["Our DFT code, HSE06 single point with band energies, 2 runs (10 atoms, 3×3×3 k-mesh, bands at 8 k-points, spin-polarised): 2.5 to 3.8 min each on 16 vCPUs (Intel Xeon).", "Our DFT code, PBEsol+U single point, 2 runs (10 atoms, 12 k-points, spin-polarised): 12 to 24 s each on 4 vCPUs (Intel Xeon).", "Our DFT code, PBEsol+U search for the lowest filling of the orbitals (10 atoms, 12 k-points, spin-polarised, light settings): 37 s on 4 vCPUs (Intel Xeon).", "Together these used 1.8 vCPU-hours."]}}